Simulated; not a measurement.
{"formula": "CsCuGaF6", "space_group": "Imma", "property": "magnetic ordering temperature, exchange couplings and magnons", "method": {"name": "r²SCAN+U (U = 3 eV on Cu) fit to collinear orders' energies, with a classical Monte Carlo", "program": "The DFT code and UppASD 6.0.2", "known_error": "Our tests had too few crystals with such spins to give its error."}, "notes": ["These values belong to the calculated collinear order, which may well not be the real one, and another order would have others.", "The couplings are from the energies of collinear orders, with the relaxed crystal held. 14 runs were made, in cells of up to 36 atoms. The k-meshes have 24 to 45 points.", "The Curie–Weiss temperature is much rougher than an ordering temperature, and can have the wrong sign where couplings compete.", "With the same couplings, quantum spins S would have mean-field and Curie–Weiss temperatures (S + 1)/S times as large as these classical ones.", "With a U the couplings and magnons may still be too strong. Classical spins order too low, which can hide that in the temperature.", "The remaining notes are on the crystal's structure and ground state.", "In our tests on five chlorides and bromides, the gap in r²SCAN with a U was up to 1.5 eV too narrow. We have tested no fluoride, whose gap may be several eV too narrow.", "r²SCAN+U can choose the wrong magnetic order, or give one to a crystal that really has none."], "caution": "Some of these results are doubtful; see the notes after them.", "structure": {"cell": {"a": 7.05, "b": 7.393, "c": 10.458}, "sites": [["Cs", "4e", 0, 0.25, 0.6225], ["Cu", "4c", 0.25, 0.25, 0.25], ["Ga", "4a", 0, 0, 0], ["F", "4e", 0, 0.25, 0.317], ["F", "4e", 0, 0.25, 0.9445], ["F", "16j", 0.1897, 0.0447, 0.1208]], "relaxed_in": "r²SCAN+U (U = 3 eV on Cu)", "starting_structure": "a calculated one from the Materials Project"}, "values": {"neel_temperature_K": null}, "ground_state": {"method": "r²SCAN+U", "program": "dft", "energy_above_hull_meV_per_atom": 0, "magnetic_order": "antiferromagnetic"}, "notes_on_the_results": {"notes": ["Without a U, this fit gave KCuF₃ five times its measured temperature, so with spins on Cu none of the figures below is given as a value.", "They are fitted to E = −Σ J e·e over pairs of unit vectors, so a positive J favours parallel spins. There are 6 couplings, out to 7.4 Å, which take in those of longer bonds. The fit misses the energies by 0.00 meV per spin, where those energies span 18 meV per spin. The spins are Cu 1.0 μB, by the orders' net moments.", "The chief couplings in meV, each with the first atom's number of such neighbours and how their spins lie: Cu–Cu −8.8 (2 at 3.53 Å, opposed), −0.01 (4 at 6.40 Å, opposed), +0.05 (2 at 7.05 Å, parallel), 0.00 (8 at 7.31 Å, parallel), 0.00 (2 at 7.39 Å, parallel).", "All of one atom's couplings add up to: Cu +17.8 meV. In such a sum each counts as positive where it favours this order. In the model, parallel spins lie 18 meV per spin above this order, with the structure held.", "In the model this order is stable against every small turn, so no spiral, canting or other order lies lower.", "In a classical Monte Carlo (UppASD) it orders at 4.7 K, against 69 K in mean field. Its couplings of over a twentieth of the strongest join the spins only into chains. The Monte Carlo's figure then rests on what little holds the order together, and on the shape of the sample that was simulated, so it isn't given as a value. Whether and where the real crystal orders would also depend on quantum fluctuations and on the anisotropy, which is left out. The Curie–Weiss temperature is −68 K for these classical spins.", "Magnons, by UppASD's linear spin-wave theory without anisotropy: their band is 36 meV wide, and long waves travel at 19 km/s in the fastest direction and 0.79 in the slowest."]}, "run_times": {"this_property": ["r²SCAN+U single point, 2 runs (18 atoms, 45 k-points, spin-polarised): 18 to 31 s each on 4 vCPUs (Intel Xeon).", "r²SCAN+U single point, 12 runs (36 atoms, 24 k-points, spin-polarised): 9 to 40 s each on 16 vCPUs, summing to 3.4 min.", "UppASD, classical Heisenberg Monte Carlo temperature scan with the model's ground state and spin waves (2 spins and 18 couplings per cell, supercells of some thousands of spins): 16 s on 16 vCPUs (Intel Xeon).", "Together these used 62 vCPU-minutes."]}}